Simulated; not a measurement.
{"formula": "Mg2IrCu", "space_group": "P4/mmm", "property": "electric field gradients and quadrupole couplings", "method": {"name": "r²SCAN", "program": "dft", "known_error": "These runs use's own PAW data, which differ from the ground state's."}, "notes": ["The gradients are for atoms at rest. Vzz is the tensor's principal value of largest size. A coupling is the size of eQVzz/h, for the isotope's tabulated quadrupole moment Q (Stone, IAEA, INDC(NDS)-0833, 2021).", "Spin–orbit coupling is left out, which can move the gradients at and beside Ir. In our tests it moved some heavy elements' by next to nothing, and Bi's in Bi₂Se₃ by over half."], "caution": "Some of these results are doubtful; see the notes after them.", "values": {"sites": {"Mg": {"Vzz_1e21_V_per_m2": 1.81, "asymmetry": 0.82, "isotope": "25Mg", "quadrupole_coupling_size_MHz": 8.73, "highest_NQR_line_MHz": 2.38}, "Ir": {"Vzz_1e21_V_per_m2": -15.9, "asymmetry": 0.0, "Vzz_axis": "along c", "isotope": "191Ir", "quadrupole_coupling_size_MHz": 314, "highest_NQR_line_MHz": 157}, "Cu": {"Vzz_1e21_V_per_m2": 4.87, "asymmetry": 0.0, "isotope": "63Cu", "quadrupole_coupling_size_MHz": 25.9, "highest_NQR_line_MHz": 13.0}}}, "structure": {"cell": {"a": 4.342, "c": 3.143}, "sites": [["Mg", "2e", 0, 0.5, 0.5], ["Ir", "1a", 0, 0, 0], ["Cu", "1c", 0.5, 0.5, 0]], "relaxed_in": "r²SCAN", "starting_structure": "a calculated one from the Alexandria database"}, "ground_state": {"method": "r²SCAN", "program": "dft", "energy_above_hull_meV_per_atom": 32, "magnetic_order": "none"}, "notes_on_the_results": {"notes": ["By Löwdin's projections in the DFT code, Ir's d orbitals hold 8.70 electrons, and dxy + dx²−y² − (dxz + dyz)/2 − dz² is +0.08, with z along the axis of Vzz. These counts move charge from anions to cations, so they compare only between sites with like neighbours, and to about 0.03 electron. A positive imbalance makes Vzz more positive, but uneven p orbitals, which aren't counted, often outweigh it.", "The gradient at Ir is less sure than the known error says.", "At Mg and Cu, a coarser mesh of k-points may change the gradient by up to a quarter, or by 0.04 × 10²¹ V/m² where it is small.", "Where the asymmetry is near 1, Vzz's sign and axis say little."]}, "run_times": {"this_property": ["r²SCAN single point with electric field gradients (4 atoms, 16,200 k-points): 45 s on 4 vCPUs (Intel Xeon).", "r²SCAN single point with electric field gradients on a coarser k-mesh as a check (4 atoms, 6,656 k-points): 23 s on 4 vCPUs (Intel Xeon).", "r²SCAN single point (4 atoms, 3,388 k-points): 13 s on 4 vCPUs (AMD EPYC).", "Together these used 5.4 vCPU-minutes."]}}